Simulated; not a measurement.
{"formula": "Sm(HCO2)3", "space_group": "R3m", "property": "electronic permittivity and Born charges", "method": {"name": "HSE06 perturbation theory, with the ions held, on the structure from r²SCAN", "program": "our DFT code", "known_error": "In our tests of HSE06 on 19 crystals without moments, the electronic permittivity was typically 2% from the measured one, and at worst 35% too low, but no tested crystal was molecular or hydrogen-bonded or had 4f in the core."}, "notes": ["The indices and the reflectance, at normal incidence, hold well below the gap and above the vibrations, and the polarisability is by Clausius and Mossotti's relation. A single permittivity is a mean over directions, and the single index and the reflectance follow from the mean electronic permittivity. The principal indices are listed lowest first, and the birefringence is their spread.", "Tensors have x along a and y in the plane of a and b, and a Born tensor is that of the atom at its site's listed position, with a row for each direction of the field. An element's sites are numbered in the structure's order.", "The structure's stability wasn't tested in HSE06.", "The remaining notes are on the crystal's structure and ground state.", "Sm is calculated as trivalent, with its 4f electrons held in the core, so their moment and levels are left out. Its PAW file is pslibrary's, regenerated with an added f projector that was set by agreement with VASP.", "Sm's empty 4f level may really lie below the conduction band, and narrow the gap.", "The gap in r²SCAN is usually too narrow, unless a real 4f level lies inside it."], "values": {"electronic_permittivity": 2.84, "refractive_index": 1.69, "principal_refractive_indices": [1.674, 1.693, 1.693], "birefringence": 0.018, "reflectance_below_the_gap": 0.065, "electronic_polarisability_Å3_per_formula_unit": 11.6, "electronic_permittivity_tensor": [[2.86, 0, 0], [0, 2.86, 0], [0, 0, 2.8]], "born_charges_e": [{"site": "Sm", "mean": 4.16, "tensor": [[4.27, 0, 0], [0, 4.27, 0], [0, 0, 3.94]]}, {"site": "H", "mean": 0.14, "tensor": [[0.07, 0.05, -0.02], [0.05, 0.14, 0.01], [-0.03, 0.02, 0.2]]}, {"site": "C", "mean": 1.6, "tensor": [[2.51, -1.23, 0.74], [-1.23, 1.09, -0.43], [0.52, -0.3, 1.21]]}, {"site": "O1", "mean": -1.51, "tensor": [[-1.99, 0.79, -0.96], [0.79, -1.08, 0.55], [-0.4, 0.23, -1.47]]}, {"site": "O2", "mean": -1.61, "tensor": [[-2.3, 0.89, 0.23], [0.89, -1.28, -0.13], [-0.21, 0.12, -1.24]]}]}, "structure": {"cell": {"a": 10.493, "c": 4.029}, "sites": [["Sm", "3a", 0, 0, 0], ["H", "9b", 0.1614, 0.8386, 0.469], ["C", "9b", 0.18, 0.82, 0.2101], ["O", "9b", 0.1329, 0.8671, 0.9834], ["O", "9b", 0.2489, 0.7511, 0.162]], "relaxed_in": "r²SCAN", "starting_structure": "a measured one from the Crystallography Open Database"}, "ground_state": {"method": "r²SCAN", "program": "our DFT code", "energy_above_hull_meV_per_atom": 125, "magnetic_order_without_4f_moments": "none"}, "run_times": {"this_property": ["Our DFT code, HSE06 single point (13 atoms, 28 k-points): 18 s on 16 vCPUs (Intel Xeon).", "Our DFT code, HSE06 DFPT permittivity and Born charges with their ground state (13 atoms, 28 k-points): 73 s on 32 vCPUs (Intel Xeon).", "Together these used 44 vCPU-minutes."]}}